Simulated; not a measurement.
{"formula": "NbPd3Zn2", "space_group": "P4/mmm", "property": "surface energy and work function", "of": {"face": "(1 0 0)", "termination": "half a plane of Pd, with NbZn2 at 1.43 Å beneath it as cut"}, "method": {"name": "r²SCAN on a slab", "program": "dft", "known_error": "In our r²SCAN tests, work functions were 0.2 eV too low on average and up to 0.7 (37 faces of 16 crystals), and five elements' mean surface energies within 21% of measurement; compounds' are untested."}, "notes": ["The surface stress is rough: in our test on one face of a metal, it went from 0.8 to 1.9 N/m with the mesh and the thickness.", "The cut leaves half of one plane on each side, and a face that ends in a whole plane can have very different values.", "The slab is bare and stoichiometric. A learned potential (PET-OMat) chose its cut and starting positions, from which r²SCAN relaxed it. A reconstruction may have been missed, and no other thickness was tried."], "values": {"surface_energy_J_per_m2": 1.98, "work_function_eV": 4.18, "tensile_surface_stress_averaged_over_directions_N_per_m": 2.2, "outer_atoms_move_out_from_slab_middle_A": {"Pd": {"least": -0.11, "greatest": 0.05}}}, "structure": {"cell": {"a": 2.862, "c": 10.723}, "sites": [["Nb", "1a", 0, 0, 0], ["Pd", "1d", 0.5, 0.5, 0.5], ["Pd", "2h", 0.5, 0.5, 0.1861], ["Zn", "2g", 0, 0, 0.3429]], "relaxed_in": "r²SCAN", "starting_structure": "a calculated one from the Alexandria database", "slab": {"atoms": 60, "thickness_A": 14.3, "surface_cell": {"a": 2.86, "b": 21.45, "gamma": 90.0}}}, "ground_state": {"method": "r²SCAN", "program": "dft", "energy_above_hull_meV_per_atom": 6, "magnetic_order": "none"}, "notes_on_the_results": {"notes": ["The cut breaks 26.1 Pd–Zn (2.63 Å), 13.0 Nb–Pd (2.84 Å), 9.8 Pd–Pd (2.86 Å), 6.5 Zn–Zn (2.86 Å) and 3.3 Nb–Nb (2.86 Å) bonds per nm², for the two new faces together.", "Another cut of this face gives 2.01 J/m², as the mean of its two sides.", "Another cut of this face gives 1.97 J/m²."]}, "run_times": {"this_property": ["The learned potential PET-OMat, first guess at the structure, which DFT may not use (6 atoms): 11 s on 4 vCPUs (AMD EPYC).", "The learned potential PET-OMat, screening and relaxations of candidate slabs, 3 runs (at most 112 atoms): from 15 s (1 face) to 3.5 min (14 faces) on 16 vCPUs, summing to 4.7 min.", "r²SCAN relaxation in a fixed cell, 6 runs (cell with vacuum): from 14 s (12 atoms, 91 k-points, 4 steps) to 5.1 min (60 atoms, 26 k-points, 7 steps) on 16 vCPUs (Intel Xeon), summing to 9.9 min.", "r²SCAN relaxation in a fixed cell (6 atoms, 169 k-points, cell with vacuum, 4 steps): 25 s on 4 vCPUs (Intel Xeon).", "r²SCAN single point, 6 runs: from 25 s (12 atoms, 1,311 k-points) to 79 s (60 atoms, 57 k-points, cell with vacuum) on 16 vCPUs, summing to 5.9 min.", "r²SCAN single point, 6 runs: from 27 s (6 atoms, 2,527 k-points) to 95 s (12 atoms, 190 k-points, cell with vacuum) on 4 vCPUs (Intel Xeon), summing to 5.5 min.", "Together these used 5.9 vCPU-hours.", "These runs were for 7 cuts of its faces together."]}}